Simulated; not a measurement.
{"formula": "SrNiRh2Ga4", "space_group": "R-3m", "property": "relaxed structure and formation energy", "method": {"name": "r²SCAN", "program": "dft", "known_error": "On alloys and other crystals with few anions or none in our tests, it missed measured formation enthalpies by 0.05 eV per atom and volumes by 1.5% on average. Its competing phases and elements may have used any of our builds. Put on one zero, their energies agreed within 0.13 meV per atom in nine of ten, but about one magnetic run in fifty ended in another state."}, "notes": ["A learned potential took the relaxation's first steps, and DFT finished it. No distortion of lower symmetry was looked for, except any that an order of spins or orbitals brings, so the crystal may be unstable against one.", "The hull is built from a list of measured and predicted phases of these elements, in the same method. Most of those were relaxed by a learned potential and then loosely by DFT, which in a few left the potential's cell as it was.", "In our tests the cohesive energies of 22 transition metals missed by 0.4 eV per atom on average, and a compound carries its elements' errors in proportion.", "The states at the Fermi level are averaged over about 0.1 eV.", "A label such as Ga1 counts that element's sites, in the structure's order.", "Our list of phases has no other structure of this formula, so none was compared."], "values": {"formation_energy_eV_per_atom": -0.581, "energy_above_hull_meV_per_atom": 72, "cohesive_energy_eV_per_atom": 4.17, "band_gap_eV": 0.0, "states_at_fermi_level_per_eV_per_atom": 0.44, "unenhanced_sommerfeld_coefficient_mJ_per_K2_per_mol_of_atoms": 1.03, "density_g_per_cm3": 7.51, "volume_Å3_per_atom": 17.44, "magnetic_order": "none", "dimensions_of_bonding": 3, "is_polar": false, "nearest_neighbours_Å": {"Ni–Ga": 2.51, "Rh–Ga": 2.53, "Sr–Ga": 3.21}, "neighbours": {"Sr": "6 Ga at 3.21 Å [octahedron, angles 81 to 99°]", "Ni": "8 Ga (2 at 2.51 and 6 at 2.57 Å) and 6 Rh at 2.92 Å", "Rh": "7 Ga (4 at 2.53 and 3 at 2.56 Å) and 3 Ni at 2.92 Å", "Ga1": "4 Rh at 2.53 Å, 3 Ni at 2.57 Å and 3 Ga at 2.90 Å", "Ga2": "1 Ni at 2.51 Å, 3 Rh at 2.56 Å, 3 Ga at 2.90 Å and 3 Sr at 3.21 Å"}, "shortest_distances_of_other_pairs_Å": {"Sr–Rh": 3.83}, "lowest_mixture_of_other_formulas": [{"formula": "SrRh2Ga3", "space_group": "Cmcm", "share_of_atoms": 0.75, "formation_energy_eV_per_atom": -0.736, "structure_is_from": "OQMD"}, {"formula": "NiGa", "space_group": "P6/mmm", "share_of_atoms": 0.25, "formation_energy_eV_per_atom": -0.402, "structure_is_by_analogy": true}], "energy_above_that_mixture_meV_per_atom": 72}, "structure": {"cell": {"a": 4.175, "c": 27.731}, "sites": [["Sr", "3a", 0, 0, 0], ["Ni", "3b", 0, 0, 0.5], ["Rh", "6c", 0, 0, 0.2259], ["Ga", "6c", 0, 0, 0.1347], ["Ga", "6c", 0, 0, 0.4096]], "relaxed_in": "r²SCAN", "before_relaxation": {"source": "a calculated one from the Alexandria database", "space_group": "R-3m", "cell": {"a": 4.223, "c": 27.893}, "sites": [["Sr", "3a", 0, 0, 0], ["Ni", "3b", 0, 0, 0.5], ["Rh", "6c", 0, 0, 0.2268], ["Ga", "6c", 0, 0, 0.1346], ["Ga", "6c", 0, 0, 0.4084]]}}, "notes_on_the_results": {"notes": ["The formation energy is relative to fcc Sr (ferromagnetic in r²SCAN, unlike the real metal; the moments lower that metal by about 8 meV per Sr atom), ferromagnetic fcc Ni, fcc Rh and α-Ga.", "The NiGa in the mixture lies 41 meV per atom below a measured form, which is in space group Pm-3m (COD 1523760).", "No lower state came from starting with parallel or opposed spins."]}, "run_times": {"relaxation_and_ground_state": ["The learned potential PET-OMat, first guess at the structure, which DFT may not use (8 atoms): 9 s on 4 vCPUs (AMD EPYC).", "r²SCAN single point, 7 runs (8 atoms): from 9 s (338 k-points, light settings) to 17 s (722 k-points) on 4 vCPUs (AMD EPYC), summing to 91 s.", "r²SCAN single point, 3 runs (16 atoms, spin-polarised, light settings): from 12 s (169 k-points) to 22 s (196 k-points) on 16 vCPUs (AMD EPYC), summing to 54 s.", "r²SCAN relaxation (8 atoms, 338 k-points, 5 steps): 8 s on 16 vCPUs (AMD EPYC).", "r²SCAN single point with band energies (8 atoms, 392 k-points, bands at 180 k-points): 10 s on 16 vCPUs (AMD EPYC).", "Together these used 26 vCPU-minutes."]}}